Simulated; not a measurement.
{"formula": "Na2HgIn2I6", "space_group": "P-1", "property": "relaxed structure and formation energy", "method": {"name": "r²SCAN+rVV10", "program": "our DFT code"}, "notes": ["A learned potential took the relaxation's first steps, and DFT finished it. No distortion of lower symmetry was looked for, except any that an order of spins or orbitals brings, so the crystal may be unstable against one.", "The values with spin–orbit coupling rest on a further run, with no atom moved. All the others leave it out. In our tests on six compounds, our DFT code and VASP differed by 0.01 eV per atom on average in the coupling's effect on the formation energy.", "The hull is built from a list of measured and predicted phases of these elements, in the same method. Most of those were relaxed by a learned potential and then loosely by DFT, which in a few left the potential's cell as it was.", "A label such as I1 counts that element's sites, in the structure's order.", "The formation energy is relative to bcc Na, solid Hg, fcc In and solid I₂.", "Our list of phases has no other structure of this formula, so none was compared.", "The gap of a halide in r²SCAN+rVV10 is typically 25 to 35% too narrow, by our tests."], "values": {"formation_energy_eV_per_atom": -0.791, "energy_above_hull_meV_per_atom": 68, "cohesive_energy_eV_per_atom": 2.34, "band_gap_eV": 2.03, "gap_is_direct": false, "least_direct_gap_eV": 2.1, "density_g_per_cm3": 4.15, "volume_Å3_per_atom": 44.99, "magnetic_order": "none", "formation_energy_with_spin_orbit_eV_per_atom": -0.78, "band_gap_with_spin_orbit_eV": 2.02, "least_direct_gap_with_spin_orbit_eV": 2.07, "dimensions_of_bonding": 3, "is_polar": false, "nearest_neighbours_Å": {"Hg–In": 2.68, "In–I": 2.81, "Na–I": 3.17}, "neighbours": {"Na": "6 I at 3.17 to 3.63 Å [distorted NaI₆ trigonal prism]", "Hg": "2 In at 2.68 Å (180° apart) and 2 I at 3.52 Å [4 more I at 4.64 to 4.78 Å]", "In": "1 Hg at 2.68 Å and 3 I (1 at 2.81, 1 at 2.83 and 1 at 2.84 Å) [InI₃, with angles of 95, 100 and 102°]", "I1": "1 In at 2.84 Å and 3 Na (1 at 3.19, 1 at 3.25 and 1 at 3.63 Å)", "I2": "1 In at 2.83 Å and 2 Na at 3.17 and 3.37 Å", "I3": "1 In at 2.81 Å, 1 Na at 3.21 Å and 1 Hg at 3.52 Å"}, "lowest_mixture_of_other_formulas": [{"formula": "NaInI3", "space_group": "P2_1/m", "share_of_atoms": 0.909, "formation_energy_eV_per_atom": -0.945, "structure_is_by_analogy": true}, {"formula": "Hg", "share_of_atoms": 0.091}], "energy_above_that_mixture_meV_per_atom": 68}, "structure": {"cell": {"a": 6.593, "b": 8.101, "c": 10.891, "alpha": 108.98, "beta": 95.64, "gamma": 111.73}, "sites": [["Na", "2i", 0.44, 0.2713, 0.6076], ["Hg", "1a", 0, 0, 0], ["In", "2i", 0.2936, -0.0095, 0.1834], ["I", "2i", 0.1441, 0.851, 0.3812], ["I", "2i", 0.3561, 0.6448, 0.6486], ["I", "2i", 0.4705, 0.2371, 0.8941]], "relaxed_in": "r²SCAN+rVV10", "before_relaxation": {"source": "a calculated one from the Alexandria database", "space_group": "P-1", "cell": {"a": 7.009, "b": 8.089, "c": 11.146, "alpha": 105.59, "beta": 96.56, "gamma": 111.7}, "sites": [["Na", "2i", 0.4661, 0.2642, 0.5984], ["Hg", "1a", 0, 0, 0], ["In", "2i", 0.2949, 0.0014, 0.186], ["I", "2i", 0.1516, 0.8633, 0.3865], ["I", "2i", 0.3823, 0.6362, 0.657], ["I", "2i", 0.4665, 0.2137, 0.8778]]}}, "notes_on_the_results": {"notes": ["Through its 6 I, Na shares edges with 3 Na and 2 In, and corners with 2 Na (Na–I–Na 147°) and 2 In. Through its 3 I, In shares edges with 2 Na, and corners with 2 Na. That count leaves out Hg.", "The crystal's strongest bonds, judged by their lengths, formed layers before its relaxation, and now form a three-dimensional network. A bond that joins them, Na–I, has shortened from 4.10 to 3.63 Å.", "No moments survive from a start with parallel spins.", "The band gap is indirect, from the zone-boundary point k = (0.5, 0, −0.5) to the zone-boundary point k = (0.5, −0.5, 0.5). The least direct gap lies at the zone-boundary point k = (0.5, −0.5, 0.5). Here k is in the reciprocal axes of the conventional cell."], "on_the_method": {"known_error": "On compounds with a large volume per atom in our tests, it missed measured formation enthalpies by 0.06 eV per atom and volumes by 1.7% on average. Its competing phases and elements may have used any of our builds. Put on one zero, their energies agreed within 0.13 meV per atom in nine of ten, but about one magnetic run in fifty ended in another state."}}, "run_times": {"relaxation_and_ground_state": ["The learned potential PET-MAD, first guess at the structure, which DFT may not use (11 atoms): 11 s on 4 vCPUs (Intel Xeon).", "Our DFT code, r²SCAN+rVV10 single point (11 atoms, 18 k-points, spin-polarised): 4 s on 16 vCPUs (AMD EPYC).", "Our DFT code, r²SCAN+rVV10 single point (11 atoms, 18 k-points): 18 s on 4 vCPUs (Intel Xeon).", "Our DFT code, r²SCAN+rVV10 relaxation, 2 runs (11 atoms): 14 s (90 k-points, 2 steps) and 19 s (18 k-points, 11 steps) on 16 vCPUs (Intel Xeon).", "Our DFT code, r²SCAN+rVV10 single point with band energies, 2 runs (11 atoms, 24 k-points): 6 s (bands at 31 k-points) and 8 s (bands at 91 k-points) on 16 vCPUs (AMD EPYC).", "Our DFT code, r²SCAN+rVV10+SOC single point with band energies (11 atoms, 18 k-points, bands at 12 k-points): 10 s on 16 vCPUs (AMD EPYC).", "Together these used 18 vCPU-minutes."]}}